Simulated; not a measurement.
{"formula": "MoRuP2", "space_group": "P6_3/mmc", "property": "Bader charges", "method": {"name": "r²SCAN, with Bader's analysis of the density", "program": "our DFT code", "known_error": "In our tests on over 100 crystals, our DFT code's and VASP's mean charges of an element differed by 0.01 e in the median, and by about 0.3 e at most, in perchlorates, where our DFT code's match a calculation with all the electrons."}, "notes": ["A Bader charge is not an oxidation state: in a salt it's usually smaller, and in an alloy it also counts how the atoms share the space.", "Our own script averages the atoms' charges, and gives any maximum of the density on a bond between two like atoms of a non-metal or metalloid to those atoms.", "Electrons between the atoms, as in an electride, count as an atom's unless the density has a maximum there."], "structure": {"cell": {"a": 3.34, "c": 11.811}, "sites": [["Mo", "2b", 0, 0, 0.25], ["Ru", "2a", 0, 0, 0], ["P", "4f", "1/3", "2/3", 0.1211]], "relaxed_in": "r²SCAN", "starting_structure": "a calculated one from the Alexandria database"}, "values": {"mean_charges_e": {"Mo": 0.86, "Ru": 0.17, "P": -0.52}, "mean_basin_volumes_Å3": {"Mo": 13.7, "Ru": 14.0, "P": 14.7}}, "ground_state": {"method": "r²SCAN", "program": "our DFT code", "energy_above_hull_meV_per_atom": 95, "magnetic_order": "none"}, "run_times": {"this_property": ["Our DFT code, r²SCAN single point with Bader charges (8 atoms, 1,125 k-points): 21 s on 4 vCPUs (Intel Xeon)."]}}